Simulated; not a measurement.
{"formula": "Zn2Sn2SbAs3", "space_group": "C2", "property": "refractive index and optical absorption", "method": {"name": "r²SCAN+rVV10 by independent particles, moved to HSE06's gap, without excitons, local fields, phonons or spin–orbit coupling", "program": "dft", "known_error": "In our tests on 54 crystals with direct gaps over 1.2 eV, it missed the refractive index measured below the gap by 3% on average, while Abbe numbers were about a quarter too high, and absorption near the edge was often only half the measured."}, "notes": ["The remaining notes are on the crystal's structure and ground state.", "The ground state's two gaps alone don't show whether spin–orbit coupling has inverted the bands.", "With spin–orbit coupling a gap in r²SCAN+rVV10 is usually too narrow, unless the bands are inverted, so it needn't be nearer the real one than the gap without."], "caution": "Some of these results are doubtful; see the notes after them.", "values": {"refractive_index_at_long_wavelengths": 3.71, "electronic_permittivity": 13.8, "refractive_index_at_589_nm": 4.51, "refractive_index_at_589_nm_by_polarisation": {"at 15° from a": 4.31, "at 41° from c": 4.57, "along b": 4.7}, "birefringence_at_long_wavelengths": 0.222, "birefringence_at_589_nm": 0.388, "abbe_number": null, "onset_of_direct_absorption_at_1_per_μm_eV": 0.65, "onset_above_band_gap_eV": 0.13, "onset_of_direct_absorption_at_10_per_μm_eV": 1.81, "direct_absorption_at_589_nm_per_μm": 31, "efficiency_of_an_ideal_solar_cell_0.5_μm_thick_by_direct_absorption_percent": 14.5}, "structure": {"cell": {"a": 13.327, "b": 5.943, "c": 5.957, "beta": 116.45}, "sites": [["Zn", "4c", 0.1313, 0, 0.8671], ["Sn", "4c", 0.1276, 0.4762, 0.3873], ["Sb", "2a", 0, 0.7681, 0], ["As", "2b", 0, 0.2107, 0.5], ["As", "4c", 0.2498, 0.7371, 0.7708]], "relaxed_in": "r²SCAN+rVV10", "starting_structure": "a calculated one from the Open Quantum Materials Database"}, "ground_state": {"method": "r²SCAN+rVV10", "program": "dft", "energy_above_hull_meV_per_atom": 14, "magnetic_order": "none"}, "notes_on_the_results": {"notes": ["Every transition is moved up by 0.36 eV, which makes the least direct gap 0.52 eV, as in HSE06. That is also its band gap.", "The transition across r²SCAN+rVV10's least direct gap, at Γ, is allowed: its Kane energy 2|p|²/m is 4.60 eV, as a mean over polarisations. Another strong transition lies only 0.11 eV higher, and isn't counted.", "Some polarisation reaches 1 per μm at 0.56 eV, and at 0.74 eV all of them do, a spread of 0.18 eV. The first polarisation lies at 23° from a and the last at 47° from c, 88° apart.", "Up to 8 eV, the mean ε₂, smoothed, has peaks of 14 at 2.3 eV and 19 at 4.6 eV.", "Light of 589 nm lies above the direct gap, so the index there is the real part of a complex one, which we haven't tested and which can change fast with the wavelength. The mean index doesn't rise from 656 nm to 486, where it is 4.52 and 3.51, so it has no Abbe number.", "Sunlight (AM1.5G) offers 66.1 mA/cm² above the band gap of 0.52 eV, of which a film 500 nm thick on a mirror, with no reflection at its front, absorbs 60.3. With only the radiative loss of a perfect absorber with that gap, a film's efficiency would be 14.5%. That is as uncertain as the absorption near the edge.", "The shift exceeds the gap that it corrects, so the strength of the absorption near the edge is uncertain. If p, d or f levels of Sb form a band edge, spin–orbit coupling mixes them, which can shrink the spread between polarisations.", "Spin–orbit coupling, which is left out, narrows the least direct gap by 0.12 eV, and may move the onsets by as much.", "The onsets share the error of HSE06's gap. In our tests on 27 semiconductors to which it gave under 1 eV, HSE06 missed the measured gap by 0.2 eV on average.", "The remaining notes are on the crystal's structure and ground state.", "In r²SCAN+rVV10, a gap as narrow as this crystal's is often half the real one, or less."]}, "run_times": {"this_property": ["HSE06 single point with band energies, 2 runs (8 atoms, 75 k-points): 2.0 min (bands at 3 k-points) and 2.4 min (bands at 5 k-points) on 16 vCPUs (AMD EPYC).", "r²SCAN+rVV10 single point with independent-particle optics, 2 runs (8 atoms, 147 k-points): 51 s (1 k-point for the optics, 11 empty bands) and 13 min (39 empty bands) on 4 vCPUs (AMD EPYC).", "Together these used 2.1 vCPU-hours."]}}